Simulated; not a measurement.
{"formula": "HoPS4", "space_group": "I4_1/acd", "property": "relaxed structure and formation energy", "method": {"name": "r²SCAN", "program": "our DFT code", "known_error": "On compounds of trivalent lanthanides with 4f in the core in our tests, it missed measured volumes by 1.5% and five formation enthalpies by 0.1 eV per atom on average. Its competing phases and elements may have used any of our builds. Put on one zero, their energies agreed within 0.13 meV per atom in nine of ten, but about one magnetic run in fifty ended in another state."}, "notes": ["A learned potential took the relaxation's first steps, and DFT finished it. No distortion of lower symmetry was looked for, except any that an order of spins or orbitals brings, so the crystal may be unstable against one.", "The hull is built from a list of measured and predicted phases of these elements, in the same method. Most of those were relaxed by a learned potential and then loosely by DFT, which in a few left the potential's cell as it was.", "A label such as Ho1 counts that element's sites, in the structure's order.", "A real form can lie above another if it is made at high pressure or temperature. DFT can also misrank two forms, as r²SCAN puts rutile above anatase, and hcp Co above bcc.", "Ho is calculated as trivalent, with its 4f electrons held in the core, so their moment and levels are left out. Its PAW file is pslibrary's, regenerated with an added f projector that was set by agreement with VASP.", "Holding 4f in the core leaves false steps in formation energy from one lanthanide to the next. The energy above the hull mostly cancels these steps. A frozen 4f shell overstates the lanthanides' contraction. In our r²SCAN tests against measured cells, insulators' volumes were typically 2% too large with Pr or Nd and 1 to 2% too small with Dy to Tm, against 0.5% too large with Y, La or Lu.", "The gap in r²SCAN is usually too narrow, but the 4f levels that are left out, above all Pr's and Tb's, can really lie inside a wide gap, and make the real one narrower still."], "caution": "Some of these results are doubtful; see the notes after them.", "structure": {"origin_choice": 2, "cell": {"a": 10.696, "c": 19.002}, "sites": [["Ho", "8a", 0, 0.25, 0.375], ["Ho", "8b", 0, 0.25, 0.125], ["P", "16e", 0.0375, 0, 0.25], ["S", "32g", 0.066, 0.0046, 0.8397], ["S", "32g", 0.0872, 0.1136, 0.0036]], "relaxed_in": "r²SCAN", "before_relaxation": {"source": "a calculated one from the Materials Project", "space_group": "I4_1/acd", "origin_choice": 2, "cell": {"a": 10.683, "c": 19.004}, "sites": [["Ho", "8a", 0, 0.25, 0.375], ["Ho", "8b", 0, 0.25, 0.125], ["P", "16e", 0.0379, 0, 0.25], ["S", "32g", 0.0656, 0.0047, 0.8394], ["S", "32g", 0.0875, 0.1134, 0.0037]]}}, "values": {"formation_energy_eV_per_atom": -1.214, "energy_above_hull_meV_per_atom": 6, "band_gap_eV": 2.56, "gap_is_direct": false, "least_direct_gap_eV": 2.58, "density_g_per_cm3": 3.96, "volume_Å3_per_atom": 22.64, "magnetic_order_without_4f_moments": "none", "dimensions_of_bonding": 3, "is_polar": false, "nearest_neighbours_Å": {"P–S": 2.03, "Ho–S": 2.8}, "neighbours": {"Ho1": "8 S (4 at 2.80 and 4 at 2.99 Å)", "Ho2": "8 S at 2.89 Å", "P": "4 S (2 at 2.03 and 2 at 2.04 Å)", "S1": "1 P at 2.03 Å and 2 Ho at 2.80 and 2.89 Å", "S2": "1 P at 2.04 Å and 2 Ho at 2.89 and 2.99 Å"}, "lowest_mixture_of_other_formulas": [{"formula": "P4S10", "space_group": "P-1", "share_of_atoms": 0.583, "formation_energy_eV_per_atom": -0.221, "structure_is_from": "the Materials Project"}, {"formula": "Ho2S3", "space_group": "Ia-3", "share_of_atoms": 0.417, "formation_energy_eV_per_atom": -2.411, "structure_is_by_analogy": true}], "energy_above_that_mixture_meV_per_atom": -80}, "notes_on_the_results": {"notes": ["Through its 8 S, each Ho shares edges with 2 Ho and 4 P, and corners with 4 Ho. Through its 4 S, P shares edges with 4 Ho.", "The formation energy is relative to hcp Ho (taken without spin, though weak 5d moments would lower that metal by about 20 meV per atom in r²SCAN with 4f frozen), black P (measured enthalpies usually start from red P or else from white P, which lies higher) and orthorhombic S₈.", "The crystal lies 6 meV per atom above another structure of this formula, one built by analogy with a form of LuPS₄, in space group P2_1/c. That structure has a formation energy of −1.220 eV per atom and 24.7 Å³ per atom, and is listed with 24 atoms in its primitive cell. On its own mesh of k-points, that structure's gap is 2.5 eV in r²SCAN.", "The relaxed crystal is itself among the listed phases, one from the Materials Project, and the Materials Project or the COD lists a sample in its space group.", "No moments survive from a start with parallel spins.", "The band gap is indirect, from the zone-boundary point k = (0, 0, 1) to a point near k = (0.27, 0.07, 1). At their nearest, the two edges' k-points lie 0.16 Å⁻¹ apart. The least direct gap lies at a point near k = (0.2, 0, 1). Here k is in the reciprocal axes of the conventional cell."]}, "run_times": {"relaxation_and_ground_state": ["The learned potential PET-OMat, first guess at the structure, which DFT may not use (48 atoms): 8 s on 4 vCPUs (AMD EPYC).", "Our DFT code, r²SCAN single point, 2 runs (48 atoms): 14 s (36 k-points) and 16 s (16 k-points, spin-polarised) on 16 vCPUs (AMD EPYC).", "Our DFT code, r²SCAN relaxation (48 atoms, 16 k-points, 5 steps): 19 s on 16 vCPUs (AMD EPYC).", "Our DFT code, r²SCAN single point with band energies, 2 runs (48 atoms, 16 k-points): 26 s (bands at 19 k-points) and 32 s (bands at 32 k-points) on 16 vCPUs (AMD EPYC).", "Together these used 29 vCPU-minutes."]}}